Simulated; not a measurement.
{"material": "Pb(111) on Ta-ended Ta₂AlC(0001) (211 MAX structure)", "family": "metal films on conducting carbides and nitrides", "design": {"metal": "Pb(111)", "substrate": "Ta2AlC(0001):Ta"}, "interface": "Pb(111) on Ta-ended Ta₂AlC(0001) (211 MAX structure)", "metal_structure": "fcc", "model": "A clean film on a clean face, at 0 K. It is strained to a common cell with at least six of its atoms to a layer, and never to a smaller one or a multiple of that, even where the two lattices match, so it usually meets the face at many different sites. The work of adhesion is the work to part them, or twice the metal's surface energy if that is less. The contact angle follows from it by the Young–Dupré equation.", "method": "r²SCAN+rVV10 with PAW at 450 eV, in the DFT code. The learned potential PET-MAD searched for the face's reconstruction and the film's placing, and DFT relaxed the lowest that it found, with the ceramic's lower half held and the film's outer layers rigid. There is no dipole correction. Each material's crystal and surface energy, and an insulator's band edges, were calculated once beforehand, and aren't among this design's timed runs.", "check_against_measurements": {"summary": "The work of adhesion was compared with published wetting, mostly read at second hand (Samsonov 1980, Xiao 1996, Nicholas 1998, Frage 2002, and others). Nearly all is of liquid drops, whose works were divided by 0.78, the median ratio of the liquids' measured tensions to the calculated surface energies. Only six pairs on these crystals were scored, too few for a verdict. Changes between Ag, Cu, Co and Ni on TiN were 0.89 J/m² off, against 1.68 for predicting none. The one change of substrate was 2.7 J/m² off, against a single doubtful angle for Co on ZrN, so the least change is supported only for a change of metal. On TiN and TiC, Ag, Cu, Co and Sn came out 0.5 to 1.2 J/m² too high. Pairs that reacted in the laboratory or were disputed were left out, though some are allowed here, such as Co on TiC. The angle was not scored, and the height is unchecked. Those six are all on the rock salt structure. Two that were found later, Cu on Mo₂C and Ag on Ti₂SnC, were missed by 0.1 and 0.2 J/m². The second was calculated to wet fully, so its value is just twice silver's surface energy. The other structures are unchecked, as are films of Sb, Bi and compounds.", "properties": {"work of adhesion": {"bar": "missed, with an error in a change of 1.30 J/m² where at most 0.45 was allowed, on 4 independent changes where 8 were needed", "least_change_taken_as_resolved": "1.5 J/m²"}}}, "warnings": ["This face's ending names its highest atoms, or an ionic crystal's highest cation, which needn't make up its whole outer plane."], "work_of_adhesion_J_per_m2": 0.93, "work_to_part_J_per_m2": 2.69, "work_to_part_before_sides_relax_J_per_m2": 3.04, "work_to_part_by_PET_MAD_J_per_m2": 2.29, "given_back_as_sides_relax_J_per_m2": {"film": 0.32, "ceramic": 0.02}, "contact_angle_degrees": 0, "metal_surface_energy_J_per_m2": 0.47, "ceramic_surface_energy_mean_of_both_faces_J_per_m2": 2.78, "first_layer_above_highest_ceramic_atom_angstrom": 2.52, "first_layer_to_nearest_ceramic_atom": {"Pb–Al": {"least_angstrom": 7.37, "mean_angstrom": 7.41, "film_atoms": 7, "film_atoms_near_the_least": 7, "near_means_within_angstrom": 0.35}, "Pb–Ta": {"least_angstrom": 2.83, "mean_angstrom": 2.93, "film_atoms": 7, "film_atoms_near_the_least": 7, "near_means_within_angstrom": 0.35}, "Pb–C": {"least_angstrom": 3.74, "mean_angstrom": 3.93, "film_atoms": 7, "film_atoms_near_the_least": 7, "near_means_within_angstrom": 0.35}}, "in_the_top_angstrom_of_a_cell_of_the_bare_face": "1 Ta", "area_angstrom2": 73.4, "film_principal_strains": [-0.0067, -0.0067], "angle_as_laid_between_film_shortest_in_plane_bond_and_face_shortest_repeat_degrees": 19.1, "k_mesh": [3, 3, 1], "crystals": ["Ta₂AlC is indexed in P63/mmc, with a = 3.069 Å, c = 13.909 Å, as DFT relaxed it. It started from the Materials Project's entry mp-1025441, which PET-MAD relaxed first."], "structure_relaxed_by_PET_MAD": {"cell_angstrom": [[9.206, 0.0, 0.0], [-4.603, 7.973, 0.0], [0.0, 0.0, 34.44]], "elements": ["Al", "Al", "Al", "Al", "Al", "Al", "Al", "Al", "Al", "Ta", "Ta", "Ta", "Ta", "Ta", "Ta", "Ta", "Ta", "Ta", "C", "C", "C", "C", "C", "C", "C", "C", "C", "Ta", "Ta", "Ta", "Ta", "Ta", "Ta", "Ta", "Ta", "Ta", "Al", "Al", "Al", "Al", "Al", "Al", "Al", "Al", "Al", "Ta", "Ta", "Ta", "Ta", "Ta", "Ta", "Ta", "Ta", "Ta", "C", "C", "C", "C", "C", "C", "C", "C", "C", "Ta", "Ta", "Ta", "Ta", "Ta", "Ta", "Ta", "Ta", "Ta", "Pb", "Pb", "Pb", "Pb", "Pb", "Pb", "Pb", "Pb", "Pb", "Pb", "Pb", "Pb", "Pb", "Pb", "Pb", "Pb", "Pb", "Pb", "Pb", "Pb", "Pb", "Pb", "Pb", "Pb", "Pb", "Pb", "Pb", "Pb"], "positions_angstrom": [[-0.003, 1.773, 5.5], [-1.537, 4.431, 5.5], [-3.071, 7.088, 5.5], [3.066, 1.773, 5.5], [1.532, 4.431, 5.5], [-0.003, 7.088, 5.5], [6.135, 1.773, 5.5], [4.6, 4.431, 5.5], [3.066, 7.088, 5.5], [1.529, 0.889, 7.719], [-0.006, 3.547, 7.719], [-1.54, 6.204, 7.719], [4.597, 0.889, 7.719], [3.063, 3.547, 7.719], [1.529, 6.204, 7.719], [7.666, 0.889, 7.719], [6.132, 3.547, 7.719], [4.597, 6.204, 7.719], [9.203, 0.002, 8.976], [7.669, 2.659, 8.976], [6.134, 5.317, 8.976], [3.066, 0.002, 8.976], [1.531, 2.659, 8.976], [-0.003, 5.317, 8.976], [6.134, 0.002, 8.976], [4.6, 2.659, 8.976], [3.066, 5.317, 8.976], [0.0, 1.772, 10.237], [-1.534, 4.429, 10.237], [-3.069, 7.087, 10.237], [3.069, 1.772, 10.237], [1.534, 4.429, 10.237], [-0.0, 7.087, 10.237], [6.137, 1.772, 10.237], [4.603, 4.429, 10.237], [3.069, 7.087, 10.237], [1.536, 0.882, 12.487], [-0.002, 3.548, 12.489], [-1.539, 6.204, 12.487], [4.596, 0.881, 12.487], [3.061, 3.541, 12.491], [1.532, 6.203, 12.49], [7.674, 0.881, 12.489], [6.129, 3.541, 12.489], [4.603, 6.196, 12.49], [0.012, 1.776, 14.718], [-1.54, 4.437, 14.718], [-3.067, 7.09, 14.727], [3.072, 1.771, 14.727], [1.535, 4.44, 14.733], [-0.001, 7.085, 14.728], [6.137, 1.762, 14.717], [4.597, 4.426, 14.731], [3.078, 7.083, 14.732], [-4.587, 7.983, 15.999], [-1.532, 2.657, 15.95], [-3.092, 5.304, 15.992], [-1.53, 7.971, 16.022], [1.543, 2.687, 15.993], [-0.011, 5.32, 16.001], [1.56, 7.954, 15.993], [4.609, 2.641, 15.998], [3.073, 5.316, 16.014], [1.548, 0.925, 17.235], [-0.019, 3.546, 17.23], [-1.572, 6.189, 17.238], [4.635, 0.856, 17.234], [3.089, 3.545, 17.273], [1.531, 6.187, 17.276], [7.688, 0.901, 17.229], [6.144, 3.522, 17.232], [4.6, 6.216, 17.273], [5.864, 7.639, 19.847], [2.717, 7.395, 19.842], [8.904, 6.554, 19.838], [3.075, 10.609, 19.804], [8.324, 9.738, 19.833], [0.497, 12.576, 19.844], [6.044, 11.89, 19.829], [8.39, 6.216, 23.08], [5.048, 5.04, 23.113], [10.968, 3.966, 23.082], [5.722, 8.48, 23.071], [2.478, 7.36, 23.114], [3.097, 10.77, 23.067], [8.998, 9.642, 23.073], [10.289, 6.036, 26.08], [7.002, 4.897, 26.08], [3.714, 3.758, 26.08], [7.659, 8.314, 26.08], [4.371, 7.175, 26.08], [5.029, 10.592, 26.08], [1.741, 9.453, 26.08], [6.344, 6.796, 28.94], [3.056, 5.657, 28.94], [8.974, 4.518, 28.94], [3.714, 9.074, 28.94], [9.632, 7.935, 28.94], [1.083, 11.352, 28.94], [7.002, 10.212, 28.94]]}, "structure_relaxed_by_DFT": {"cell_angstrom": [[9.206, 0.0, 0.0], [-4.603, 7.973, 0.0], [0.0, 0.0, 34.44]], "elements": ["Al", "Al", "Al", "Al", "Al", "Al", "Al", "Al", "Al", "Ta", "Ta", "Ta", "Ta", "Ta", "Ta", "Ta", "Ta", "Ta", "C", "C", "C", "C", "C", "C", "C", "C", "C", "Ta", "Ta", "Ta", "Ta", "Ta", "Ta", "Ta", "Ta", "Ta", "Al", "Al", "Al", "Al", "Al", "Al", "Al", "Al", "Al", "Ta", "Ta", "Ta", "Ta", "Ta", "Ta", "Ta", "Ta", "Ta", "C", "C", "C", "C", "C", "C", "C", "C", "C", "Ta", "Ta", "Ta", "Ta", "Ta", "Ta", "Ta", "Ta", "Ta", "Pb", "Pb", "Pb", "Pb", "Pb", "Pb", "Pb", "Pb", "Pb", "Pb", "Pb", "Pb", "Pb", "Pb", "Pb", "Pb", "Pb", "Pb", "Pb", "Pb", "Pb", "Pb", "Pb", "Pb", "Pb", "Pb", "Pb", "Pb"], "positions_angstrom": [[-0.003, 1.773, 5.5], [-1.537, 4.431, 5.5], [-3.071, 7.088, 5.5], [3.066, 1.773, 5.5], [1.532, 4.431, 5.5], [-0.003, 7.088, 5.5], [6.135, 1.773, 5.5], [4.6, 4.431, 5.5], [3.066, 7.088, 5.5], [1.529, 0.889, 7.719], [-0.006, 3.547, 7.719], [-1.54, 6.204, 7.719], [4.597, 0.889, 7.719], [3.063, 3.547, 7.719], [1.529, 6.204, 7.719], [7.666, 0.889, 7.719], [6.132, 3.547, 7.719], [4.597, 6.204, 7.719], [9.203, 0.002, 8.976], [7.669, 2.659, 8.976], [6.134, 5.317, 8.976], [3.066, 0.002, 8.976], [1.531, 2.659, 8.976], [-0.003, 5.317, 8.976], [6.134, 0.002, 8.976], [4.6, 2.659, 8.976], [3.066, 5.317, 8.976], [0.0, 1.772, 10.237], [-1.534, 4.429, 10.237], [-3.069, 7.087, 10.237], [3.069, 1.772, 10.237], [1.534, 4.429, 10.237], [0.0, 7.087, 10.237], [6.137, 1.772, 10.237], [4.603, 4.429, 10.237], [3.069, 7.087, 10.237], [1.533, 0.888, 12.453], [-0.001, 3.553, 12.455], [-1.536, 6.204, 12.453], [4.601, 0.89, 12.453], [3.063, 3.551, 12.456], [1.538, 6.207, 12.456], [7.673, 0.887, 12.455], [6.132, 3.547, 12.455], [4.601, 6.199, 12.456], [0.004, 1.787, 14.684], [-1.546, 4.439, 14.689], [-3.077, 7.095, 14.684], [3.074, 1.783, 14.682], [1.536, 4.447, 14.698], [-0.001, 7.084, 14.685], [6.139, 1.769, 14.686], [4.593, 4.436, 14.699], [3.072, 7.086, 14.698], [-4.596, 7.993, 15.952], [-1.538, 2.666, 15.927], [-3.1, 5.311, 15.946], [-1.538, 7.976, 15.957], [1.54, 2.698, 15.941], [-0.016, 5.325, 15.957], [1.556, 7.96, 15.945], [4.607, 2.651, 15.949], [3.069, 5.324, 15.979], [1.542, 0.936, 17.146], [-0.02, 3.55, 17.182], [-1.579, 6.195, 17.161], [4.628, 0.865, 17.149], [3.086, 3.543, 17.198], [1.518, 6.198, 17.204], [7.679, 0.912, 17.185], [6.142, 3.532, 17.195], [4.605, 6.23, 17.202], [5.84, 7.829, 19.741], [2.692, 7.33, 19.727], [8.849, 6.491, 19.72], [3.105, 10.612, 19.667], [8.57, 9.805, 19.731], [0.562, 12.728, 19.745], [6.139, 11.877, 19.721], [8.408, 6.318, 22.898], [5.056, 5.123, 22.912], [10.956, 4.015, 22.899], [5.714, 8.52, 22.914], [2.452, 7.425, 22.903], [3.081, 10.834, 22.795], [8.954, 9.735, 22.903], [10.295, 5.971, 25.811], [7.007, 4.832, 25.811], [3.719, 3.693, 25.811], [7.664, 8.249, 25.811], [4.377, 7.11, 25.811], [5.034, 10.526, 25.811], [1.746, 9.388, 25.811], [6.349, 6.73, 28.671], [3.062, 5.591, 28.671], [8.98, 4.452, 28.671], [3.719, 9.008, 28.671], [9.637, 7.869, 28.671], [1.089, 11.286, 28.671], [7.007, 10.147, 28.671]]}, "work_of_adhesion_is_capped": "The calculated work to part is larger than the metal's own work of cohesion, so the work of adhesion is the latter. The work to part is the interface's, and a margin of under about 0.1 J/m² doesn't settle which would break first.", "run_times": ["search of a film's placings with PET-MAD (100 atoms): 74 s on 16 vCPUs (AMD EPYC).", "r²SCAN+rVV10 relaxation of a slab, 6 runs (28 to 100 atoms): 29 to 806 s each on 16 vCPUs (AMD EPYC, Intel Xeon)."]}